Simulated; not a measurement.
{"formula": "P", "space_group": "P-1", "property": "Seebeck coefficient against doping and temperature", "of": {"carriers": "electrons"}, "method": {"name": "Boltzmann equation at a constant relaxation time, on HSE06's bands with spin–orbit coupling, as our own script fitted them to its levels and r²SCAN's", "program": "The DFT code and BoltzTraP2 26.3.1", "known_error": "In our only tests with gaps over 1 eV in r²SCAN, on three oxides and TiCoSb, whose gaps reach 2.2 eV, it fell short of all 14 measured coefficients, typically by a third. Our checks add no k-points between the lines that a note describes, so a value can occasionally be off by several times what they show, above all where many bands cross near an edge, as in a supercell."}, "notes": ["Each mass is that of one parabolic band with as many electrons and the same conductivity or Seebeck coefficient.", "The values without an axis are for grains of all orientations side by side. In so low a symmetry the axes are the conductivity's principal ones, which are found anew at each doping and temperature.", "While one sign of carrier conducts, the coefficient depends on how the relaxation time changes with energy, and not on its length. The second set of values has scattering in proportion to the density of states, which in doped crystals missed measurements by more, nearly always falling short, and sometimes had the wrong sign.", "The highest power factor is sought among the dopings of 10¹⁷ to 10²¹ per cm³ that give the coefficient the carriers' own sign, and leave the Fermi level within 0.5 eV of the gap.", "Doping only moves the Fermi level in the static crystal's bands, which is crude at 10²¹ per cm³. Phonon drag and polarons are left out, and whether the crystal can be so doped or so heated isn't calculated.", "The remaining notes are on the crystal's structure and ground state.", "The gap in r²SCAN+rVV10 is typically 20 to 30% too narrow, by our tests."], "values": {"net_doping_per_cm3": [1e+18, 1e+19, 1e+20, 1e+21], "seebeck_coefficient_microvolt_per_K": {"300 K": [-617, -420, -230, -69], "600 K": [-700, -501, -304, -118], "900 K": [-740, -542, -344, -150]}, "seebeck_coefficient_with_scattering_by_density_of_states_microvolt_per_K": {"300 K": [-540, -343, -160, -37], "600 K": [-644, -446, -252, -84], "900 K": [-698, -499, -303, -118]}, "seebeck_coefficient_by_axis_microvolt_per_K": {"best conducting": {"300 K": [-618, -421, -230, -68], "600 K": [-698, -500, -303, -115], "900 K": [-738, -539, -341, -147]}, "second": {"300 K": [-611, -413, -222, -66], "600 K": [-693, -494, -298, -113], "900 K": [-736, -537, -340, -148]}, "third": {"300 K": [-630, -433, -249, -95], "600 K": [-729, -531, -334, -146], "900 K": [-770, -571, -374, -179]}}, "conductivity_over_relaxation_time_1e18_per_ohm_m_s": {"300 K": [0.026, 0.26, 2.4, 18], "600 K": [0.018, 0.18, 1.8, 14], "900 K": [0.014, 0.14, 1.4, 12]}, "conductivity_over_relaxation_time_by_axis_1e18_per_ohm_m_s": {"best conducting": {"300 K": [0.056, 0.55, 5.3, 38], "600 K": [0.04, 0.4, 3.9, 31], "900 K": [0.03, 0.3, 3.0, 25]}, "second": {"300 K": [0.017, 0.17, 1.6, 10], "600 K": [0.011, 0.11, 1.1, 8.4], "900 K": [0.0086, 0.086, 0.84, 6.9]}, "third": {"300 K": [0.0049, 0.049, 0.47, 4.4], "600 K": [0.0042, 0.042, 0.42, 3.9], "900 K": [0.0038, 0.038, 0.37, 3.5]}}, "fermi_level_above_the_conduction_band_bottom_eV": {"300 K": [-0.12, -0.06, 0.01, 0.11], "600 K": [-0.3, -0.19, -0.06, 0.09], "900 K": [-0.51, -0.33, -0.15, 0.05]}, "conductivity_mass_in_electron_masses": {"300 K": [1.1, 1.1, 1.2, 1.6], "600 K": [1.5, 1.5, 1.6, 2.0], "900 K": [2.0, 2.0, 2.0, 2.4]}, "seebeck_mass_in_electron_masses": {"300 K": [2.6, 2.6, 2.7, 2.4], "600 K": [2.5, 2.5, 2.4, 2.2], "900 K": [2.2, 2.2, 2.2, 2.0]}, "highest_power_factor_over_relaxation_time_1e10_W_per_m_K2_s": {"300 K": 15, "600 K": 24, "900 K": 28}, "doping_at_that_power_factor_per_cm3": {"300 K": 3e+20, "600 K": 4e+20, "900 K": 6e+20}, "seebeck_coefficient_at_that_power_factor_microvolt_per_K": {"300 K": -161, "600 K": -181, "900 K": -188}, "gap_of_these_bands_eV": 2.34}, "structure": {"cell": {"a": 7.134, "b": 11.684, "c": 12.376, "alpha": 105.01, "beta": 107.13, "gamma": 96.34}, "sites": [["P", "2i", 0.0042, 0.4296, 0.3366], ["P", "2i", 0.0362, 0.9495, 0.4209], ["P", "2i", 0.0379, 0.1029, 0.3457], ["P", "2i", 0.0369, 0.4732, 0.7955], ["P", "2i", 0.0467, 0.9887, 0.8463], ["P", "2i", 0.0822, 0.4172, 0.0656], ["P", "2i", 0.1193, 0.8342, 0.9082], ["P", "2i", 0.181, 0.2699, 0.1344], ["P", "2i", 0.2305, 0.6585, 0.3328], ["P", "2i", 0.2344, 0.8273, 0.6478], ["P", "2i", 0.2422, 0.7243, 0.7733], ["P", "2i", 0.2506, 0.1858, 0.6565], ["P", "2i", 0.2574, 0.7756, 0.2233], ["P", "2i", 0.2898, 0.3689, 0.3291], ["P", "2i", 0.2981, 0.2406, 0.8481], ["P", "2i", 0.3635, 0.0808, 0.9054], ["P", "2i", 0.3842, 0.6705, 0.089], ["P", "2i", 0.4038, 0.499, 0.129], ["P", "2i", 0.4627, 0.5449, 0.3249], ["P", "2i", 0.4889, 0.9737, 0.7723], ["P", "2i", 0.489, 0.0825, 0.65]], "relaxed_in": "r²SCAN+rVV10", "starting_structure": "a calculated one from the Materials Project"}, "ground_state": {"method": "r²SCAN+rVV10", "program": "dft", "energy_above_hull_meV_per_atom": 0, "magnetic_order": "none"}, "notes_on_the_results": {"notes": ["The bands are r²SCAN's, corrected by a fit to HSE06's own levels at 34 k-points. Near the edges the fit misses a point that is left out of it by about 6 meV, on average.", "The bands have a gap of 2.34 eV, against a gap of 1.84 eV in r²SCAN with spin–orbit coupling.", "Within 0.3 eV of their bottom, the conduction bands have minima at the zone-boundary point k = (0, 0.5, −0.5) (one valley), at a point near k = (0.38, 0, −0.61) (2 valleys, 0.03 eV higher), at the zone-boundary point k = (0.5, −0.5, 0) (one valley, 0.07 eV higher), at the zone-boundary point k = (0.5, 0, 0) (one valley, 0.11 eV higher) and further off at other points. Here k is in the reciprocal axes of the conventional cell. Valleys with a barrier of under 15 meV between them count as one. Where two bands cross, the interpolation can make the crossing look like a valley.", "The sums count the calculated bands' states within 1.2 eV of the band edges, with BoltzTraP2's limit on the Fermi function's argument (fd._FD_XMAX) set to 60. For the second set, our script finds the mean squared velocity at each energy in bins of 0.005 meV, on up to eight randomly shifted k-meshes.", "BoltzTraP2 interpolated the bands from 3,636 k-points that symmetry leaves distinct, and misses further points near the edges by about 1 meV. The crystal's lattice planes lie up to 11.3 Å apart, so each k-point near a band edge was put on a line of 16 across the zone, at right angles to those planes. As a check, the sums were repeated with lines of half as many, and with a Fourier series that is smoother from one line to the next, each time with other random shifts. That changes the given tables of Seebeck coefficients and conductivities by 2% or less, with a coefficient's size taken as at least 86 μV/K and at most 500."]}, "run_times": {"this_property": ["r²SCAN single point, 2 runs (42 atoms): 10 s (12 k-points) and 19 s (48 k-points) on 16 vCPUs (AMD EPYC).", "r²SCAN single point with band energies, 4 runs (42 atoms, 12 k-points): from 16 s (bands at 15 k-points) to 51 s (bands at 74 k-points) on 16 vCPUs (AMD EPYC), summing to 2.4 min.", "r²SCAN+SOC single point with band energies, 61 runs (42 atoms, 12 k-points): from 41 s (bands at 4 k-points) to 34 min (bands at 63 k-points) on 16 vCPUs, summing to 4.8 h.", "Gaussian-process model of a hybrid's correction to the bands, 3 runs: 5 to 7 s each on 4 vCPUs (Intel Xeon), summing to 17 s.", "HSE06+SOC single point with band energies, 5 runs (42 atoms, 6 k-points, bands at 6 k-points, light settings): 4.4 to 5.3 min each on 32 vCPUs (AMD EPYC), summing to 25 min.", "BoltzTraP2, band interpolation and Boltzmann transport, 3 runs (42 atoms, 32 bands): from 42 s (1,820 irreducible k-points) to 2.2 min (3,636 irreducible k-points) on 4 vCPUs, summing to 4.4 min.", "BoltzTraP2, band interpolation and search for valleys (42 atoms, 32 bands, 456 irreducible k-points): 4 s on 4 vCPUs (Intel Xeon).", "Together these used 91 vCPU-hours."]}}